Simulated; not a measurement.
{"formula": "Ag2BiSbSe4", "space_group": "I-4m2", "property": "plasma frequency and Fermi velocity", "method": {"name": "r²SCAN", "program": "The DFT code and BoltzTraP2 26.3.1", "known_error": "In our tests on 28 metals, its plasma frequencies missed the measured ones by 13% in the median and were mostly too high, most of all in the magnets Fe and FeSn, at 1.7 and 2.6 times the measured."}, "notes": ["BoltzTraP2 interpolated the bands from 13022 irreducible k-points. The sums over the Fermi surface are at 300 K, without spin–orbit coupling. The plasma frequency is Drude's, unscreened. All electrons are taken to have one mean free path λ, which isn't calculated. Correlations that make electrons heavier are left out.", "The remaining notes are on the crystal's structure and ground state.", "r²SCAN puts Cu's and Ag's filled d levels too high, so such a compound's gap is typically 0.6 to 1.1 eV too narrow, and can close."], "caution": "Some of these results are doubtful; see the notes after them.", "structure": {"cell": {"a": 5.76, "c": 11.784}, "sites": [["Ag", "2a", 0, 0, 0], ["Ag", "2c", 0, 0.5, 0.25], ["Bi", "2b", 0, 0, 0.5], ["Sb", "2d", 0, 0.5, 0.75], ["Se", "4e", 0, 0, 0.2494], ["Se", "4f", 0, 0.5, 0.5065]], "relaxed_in": "r²SCAN", "starting_structure": "a calculated one from the Materials Project"}, "values": {"plasma_frequency_eV": 1.21, "rms_fermi_velocity_1e5_m_per_s": 4.57, "resistivity_times_mean_free_path_1e-16_ohm_m2": 168, "lowest_plasma_frequency_eV": 0.55, "highest_plasma_frequency_eV": 1.43, "resistivity_times_mean_free_path_along_best_axis_1e-16_ohm_m2": 124, "resistivity_times_mean_free_path_along_worst_axis_1e-16_ohm_m2": 563}, "ground_state": {"method": "r²SCAN", "program": "dft", "energy_above_hull_meV_per_atom": 49, "magnetic_order": "none"}, "notes_on_the_results": {"notes": ["The plasma frequency is 1.43 eV in the ab plane and 0.55 along c, with a root mean square of 1.21. On their own k-mesh, these sums have 0.066 states per eV and atom at the Fermi level.", "The resistivity times λ is 124 × 10⁻¹⁶ Ω m² in the ab plane and 563 along c, with a harmonic mean of 168.", "In this method it has few carriers, whose number rests on a slight overlap of the bands, so these figures are only rough.", "The remaining notes are on the crystal's structure and ground state.", "Spin–orbit coupling takes the ground state's density of states at the Fermi level from 0.08 to 0.13 per eV per atom."]}, "run_times": {"this_property": ["r²SCAN single point with band energies, 2 runs (8 atoms, 147 k-points): 24 s (bands at 105 k-points) and 28 s (bands at 46 k-points) on 4 vCPUs.", "r²SCAN single point with band energies, 22 runs (8 atoms, 147 k-points): from 16 s (bands at 320 k-points) to 63 s (bands at 1,547 k-points) on 16 vCPUs, summing to 15 min.", "BoltzTraP2, band interpolation and Boltzmann transport, 5 runs (8 atoms, 6 bands): from 4 s (46 irreducible k-points) to 20 s (1,724 irreducible k-points) on 4 vCPUs (Intel Xeon), summing to 39 s.", "BoltzTraP2, band interpolation and Boltzmann transport, 2 runs (8 atoms, 6 bands): 2.4 min (4,641 irreducible k-points) and 15 min (13,022 irreducible k-points) on 32 vCPUs.", "Together these used 13 vCPU-hours."]}}